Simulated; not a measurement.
{"formula": "FeBPO4(OH)2", "space_group": "P3_221", "property": "magnetic ground state among collinear orders", "method": {"name": "r²SCAN+U (U = 2.5 eV on Fe)", "program": "dft", "known_error": "On oxides and halides with a U in our tests, it told rightly whether a magnet has a net moment or is an antiferromagnet in 158 of 184, missed measured ordered moments by 0.3 μB on average, and gave an order to 10 of 11 that really have none. Its competing phases and elements may have used any of our builds. Put on one zero, their energies agreed within 0.13 meV per atom in nine of ten, but about one magnetic run in fifty ended in another state."}, "notes": ["The moments are spins alone, and a site's is that within a sphere whose radius is about 0.4 of its atom's shortest bond.", "A label such as Fe1 counts that element's sites, in the structure's order.", "In our tests on oxides, the gap in r²SCAN with a U missed measured ones by 0.5 eV on average, and was about as often too wide as too narrow."], "caution": "Some of these results are doubtful; see the notes after them.", "values": {"magnetic_order": "ferromagnetic", "kind_of_order_is_decided_in_this_method": false, "net_moment_μB_per_formula_unit": 4.0, "magnetisation_T": 0.45, "site_moments_μB": {"Fe1": 3.5, "Fe2": 3.52, "O1": 0.04, "O3": 0.04}, "list_of_orders": [{"order": "spins opposed in none of the Fe1–Fe2 pairs at 3.28 Å, 2/3 at 5.63 Å and none at 6.51 Å", "energy_meV_per_magnetic_atom": 0.0}, {"order": "parallel spins", "energy_meV_per_magnetic_atom": 0}, {"order": "spins opposed in 1/3 of the Fe1–Fe2 pairs at 3.28 Å, 1/3 at 5.63 Å and all at 6.51 Å", "energy_meV_per_magnetic_atom": 0.4}, {"order": "spins opposed in 1/3 of the Fe1–Fe2 pairs at 3.28 Å, 1/3 at 5.63 Å and 2/3 at 6.51 Å", "energy_meV_per_magnetic_atom": 0.5}, {"order": "spins opposed in all of the Fe1–Fe2 pairs at 3.28 Å, 1/3 at 5.63 Å and all at 6.51 Å", "energy_meV_per_magnetic_atom": 2.0}]}, "structure": {"cell": {"a": 7.461, "c": 12.905}, "sites": [["Fe", "3a", 0.1298, 0, "2/3"], ["Fe", "3b", 0.2472, 0, "1/6"], ["H", "6c", 0.0213, 0.6219, 0.7275], ["H", "6c", 0.2832, 0.5872, 0.9249], ["B", "6c", 0.246, 0.5531, 0.4596], ["P", "6c", 0.0822, 0.328, 0.0982], ["O", "6c", 0.0229, 0.224, 0.665], ["O", "6c", 0.0518, 0.4606, 0.5176], ["O", "6c", 0.0769, 0.8678, 0.5113], ["O", "6c", 0.1534, 0.7486, 0.7219], ["O", "6c", 0.2066, 0.5735, 0.8614], ["O", "6c", 0.2462, 0.719, 0.3949]], "relaxed_in": "r²SCAN+U (U = 2.5 eV on Fe)", "starting_structure": "a measured one from the Crystallography Open Database"}, "ground_state": {"method": "r²SCAN+U", "program": "dft", "energy_above_hull_meV_per_atom": 0}, "notes_on_the_results": {"notes": ["By their coarse meshes of k-points, the list's energies can be several meV off.", "The magnetic order is undecided, since the lowest states are too close to rank with confidence. One of them has opposed spins and no net moment, and the values are for another.", "This is the lowest state found from 16 collinear starts. The list's distances and energies, per Fe, are from rougher runs with fewer k-points, on the structure relaxed from parallel spins. With the full k-points, and relaxed only where that promised a gain, the best other state lies within 0.1 meV per Fe of it. In the rougher runs, an opposed order at +0.9 meV per Fe has a gap in r²SCAN+U that is 0.13 eV wider than parallel spins'. The list leaves out further states, from +0.6 up.", "The electrons with a U may settle in several states, and this is the lowest that a search found in this cell."]}}